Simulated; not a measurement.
{"formula": "Nd3Ga3Ge2O10S3", "space_group": "P-62c", "property": "relaxed structure and ground state", "method": {"name": "PBE0", "program": "our DFT code", "in_general": "The crystal is relaxed with density functional theory in our DFT code, a plane-wave PAW code, using PBE0, a hybrid functional with a quarter of exact exchange, with spin. DFT starts from a learned potential's guess (PET-MAD or PET-OMat) where that lies near the starting structure, and from the starting structure too where the guess goes far. A few collinear magnetic orders are tried wherever a moment survives, and the relaxation keeps the starting symmetry unless such an order lowers it. All this is at 0 K, for perfectly ordered crystals, without zero-point energy, spin–orbit coupling, a Hubbard U or long-range dispersion forces. Here r²SCAN relaxes each crystal first and searches its magnetic orders. PBE0 then relaxes it again on a coarser k-mesh, and its energy is corrected to the usual mesh by the change that r²SCAN shows between the two. In HSE06, where we tested it, that leaves an error of about 2 meV per atom in an insulator, and up to 20 in a metal. Where both functionals give a crystal no moments and a gap of over 0.15 eV, and r²SCAN shows that the coarser mesh displaces its structure, that is corrected in the same way.", "caveats": ["Holding 4f in the core can leave false steps in formation energy against La and Lu, which keep it in the valence. We haven't measured them in PBE0. A frozen 4f shell overstates the lanthanides' contraction. In our r²SCAN tests against measured cells, insulators' volumes were typically 2% too large with Pr or Nd and 1 to 2% too small with Dy to Tm, against 0.5% too large with Y, La or Lu.", "The starting structure is from Yan et al., Dalton Transactions, 2025, doi:10.1039/d5dt01100k, with one misprinted coordinate corrected.", "Our PAW files hold the 4f electrons of Nd in the core, as those of a trivalent ion, so its 4f moments and levels are left out unless a method treats that shell by name."]}, "notes": ["Nd is calculated as trivalent, with its 4f electrons held in the core, so their moment and levels are left out. Its PAW file is pslibrary's, regenerated by Quantum ESPRESSO 7.5's atomic code with an added f projector that was set by agreement with VASP.", "Holding 4f in the core can leave false steps in formation energy against La and Lu, which keep it in the valence. We haven't measured them in PBE0. A frozen 4f shell overstates the lanthanides' contraction. In our r²SCAN tests against measured cells, insulators' volumes were typically 2% too large with Pr or Nd and 1 to 2% too small with Dy to Tm, against 0.5% too large with Y, La or Lu."], "values": {"volume_Å3_per_atom": 15.38, "density_g_per_cm3": 5.36, "formation_energy_eV_per_atom": -2.262, "band_gap_eV": 5.33, "magnetic_order_without_4f_moments": "none"}, "structure": {"cell": {"a": 10.069, "c": 7.359}, "sites": [["Nd", "6h", 0.0294, 0.3861, 0.25], ["Ga", "6g", 0.81, 0, 0], ["Ge", "4f", "1/3", "2/3", 0.0075], ["O", "2c", "1/3", "2/3", 0.25], ["O", "6g", 0.1777, 0, 0], ["O", "12i", 0.159, 0.5042, 0.5362], ["S", "6h", 0.0225, 0.6936, 0.25]], "relaxed_in": "PBE0", "starting_structure": "a measured one, from a paper's table", "before_relaxation": {"space_group": "P-62c", "cell": {"a": 10.068, "c": 7.38}, "sites": [["Nd", "6h", 0.0252, 0.3821, 0.25], ["Ga", "6g", 0.8088, 0, 0], ["Ge", "4f", "1/3", "2/3", 0.0101], ["O", "2c", "1/3", "2/3", 0.25], ["O", "6g", 0.1778, 0, 0], ["O", "12i", 0.1594, 0.5029, 0.5357], ["S", "6h", 0.0183, 0.6896, 0.25]]}}, "notes_on_the_results": {"notes": ["Relaxed Nd₃Ga₃Ge₂O₁₀S₃: space group P-62c, 42 atoms in the primitive cell, 15.38 Å³ per atom, 5.36 g/cm³", "Neighbours: Nd has 7 O at 2.34 to 2.95 Å and 2 S at 3.12 and 3.13 Å [1 more S at 3.89 Å]. Ga has 2 O at 1.85 Å (113° apart) and 2 S at 2.25 Å [GaO₂S₂ tetrahedron, angles 104 to 113°]. Ge has 4 O (3 at 1.73 and 1 at 1.78 Å) [GeO₄, with angles of 101 and 117°]. O1 has 2 Ge at 1.78 Å (180° apart) and 3 Nd at 2.95 Å. O2 has 2 Ga at 1.85 Å (127° apart) and 2 Nd at 2.69 Å. O3 has 1 Ge at 1.73 Å and 2 Nd at 2.34 and 2.45 Å. S has 2 Ga at 2.25 Å (109° apart) and 2 Nd at 3.12 and 3.13 Å. The shortest Ga–Ga distance is 3.31 Å, Nd–Ge 3.45 Å, Ge–Ge 3.57 Å, Nd–Ga 3.62 Å and Nd–Nd 3.72 Å.", "Formation energy: −2.262 eV per atom, from double hcp Nd (space group P6_3/mmc), α-Ga (space group Cmce), Ge (space group Fd-3m), O₂ molecules and orthorhombic S₈ (space group Fddd).", "Magnetism: no moments. Nd's 4f moment is left out, since its 4f electrons are held in the core.", "r²SCAN had relaxed the crystal to 15.35 Å³ per atom.", "Band gap (PBE0): 5.33 eV. Whether it is direct is left open, since the calculated cell is nearly 2 copies of a smaller one, whose bands it folds together. On this structure r²SCAN's gap is 3.79 eV."]}, "run_times": {"this_calculation": ["The learned potential PET-OMat, first guess at the structure, which DFT may not use (42 atoms): 10 s on 4 vCPUs (Intel Xeon).", "Our DFT code, r²SCAN single point, 3 runs (42 atoms): from 15 s to 28 s (both of those: 80 k-points) on 16 vCPUs (AMD EPYC), summing to 65 s.", "Our DFT code, r²SCAN single point (42 atoms, 12 k-points): 15 s on 4 vCPUs (AMD EPYC).", "Our DFT code, r²SCAN relaxation (42 atoms, 36 k-points, 5 steps): 21 s on 16 vCPUs (AMD EPYC).", "Our DFT code, PBE0 relaxation (42 atoms, 12 k-points, 6 steps): 33 min on 16 vCPUs (AMD EPYC).", "Our DFT code, r²SCAN single point with band energies, 2 runs (42 atoms, 3×3×3 k-mesh): 28 s (bands at 24 k-points) and 31 s (bands at 12 k-points) on 16 vCPUs.", "Our DFT code, PBE0 single point with band energies (42 atoms, 12 k-points, bands at 1 k-point): 2.9 min on 16 vCPUs (AMD EPYC).", "Together these used 10 vCPU-hours."]}}